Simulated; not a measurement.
{"formula": "CaLaNS", "space_group": "R3m", "property": "Bader charges", "method": {"name": "r²SCAN, with Bader's analysis of the density", "program": "our DFT code", "known_error": "In our tests on over 100 crystals, our DFT code's and VASP's mean charges of an element differed by 0.01 e in the median, and by about 0.3 e at most, in perchlorates, where our DFT code's match a calculation with all the electrons."}, "notes": ["A Bader charge is not an oxidation state: in a salt it's usually smaller, and in an alloy it also counts how the atoms share the space.", "Our own script averages the atoms' charges, and gives any maximum of the density on a bond between two like atoms of a non-metal or metalloid to those atoms.", "The remaining notes are on the crystal's structure and ground state.", "The gap in r²SCAN is typically 20 to 30% too narrow, by our tests."], "values": {"mean_charges_e": {"Ca": 1.49, "La": 1.82, "N": -1.87, "S": -1.44}, "mean_basin_volumes_Å3": {"Ca": 13.2, "La": 20.5, "N": 19.9, "S": 29.4}}, "structure": {"cell": {"a": 3.855, "c": 19.351}, "sites": [["Ca", "3a", 0, 0, 0], ["La", "3a", 0, 0, 0.4754], ["N", "3a", 0, 0, 0.7494], ["S", "3a", 0, 0, 0.2471]], "relaxed_in": "r²SCAN", "starting_structure": "a calculated one from the Alexandria database"}, "ground_state": {"method": "r²SCAN", "program": "our DFT code", "energy_above_hull_meV_per_atom": 65, "magnetic_order": "none"}, "run_times": {"this_property": ["Our DFT code, r²SCAN single point with Bader charges (4 atoms, 500 k-points): 7 s on 4 vCPUs (AMD EPYC)."]}}